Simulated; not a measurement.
{"formula": "Ti3Pd4P4", "space_group": "Pm", "property": "plasma frequency and Fermi velocity", "method": {"name": "r²SCAN", "program": "The DFT code and BoltzTraP2 26.3.1", "known_error": "In our tests on 28 metals, its plasma frequencies missed the measured ones by 13% in the median and were mostly too high, most of all in the magnets Fe and FeSn, at 1.7 and 2.6 times the measured."}, "notes": ["BoltzTraP2 interpolated the bands from 900 irreducible k-points. The sums over the Fermi surface are at 300 K, without spin–orbit coupling. The plasma frequency is Drude's, unscreened. All electrons are taken to have one mean free path λ, which isn't calculated. Correlations that make electrons heavier are left out."], "caution": "Some of these results are doubtful; see the notes after them.", "structure": {"cell": {"a": 6.256, "b": 3.691, "c": 7.29, "beta": 91.3}, "sites": [["Ti", "1a", 0, 0, 0], ["Ti", "1a", 0.4991, 0, 0.1443], ["Ti", "1b", 0.5735, 0.5, 0.5073], ["Pd", "1a", 0.385, 0, 0.7622], ["Pd", "1a", 0.8925, 0, 0.3953], ["Pd", "1b", 0.1841, 0.5, 0.2664], ["Pd", "1b", 0.6788, 0.5, 0.8864], ["P", "1a", 0.3049, 0, 0.4453], ["P", "1a", 0.8027, 0, 0.705], ["P", "1b", 0.2714, 0.5, 0.9503], ["P", "1b", 0.7809, 0.5, 0.2017]], "relaxed_in": "r²SCAN", "starting_structure": "a calculated one from the Open Quantum Materials Database"}, "values": {"plasma_frequency_eV": 1.09, "rms_fermi_velocity_1e5_m_per_s": 1.89, "resistivity_times_mean_free_path_1e-16_ohm_m2": 87.4, "lowest_plasma_frequency_eV": 0.9, "highest_plasma_frequency_eV": 1.35, "resistivity_times_mean_free_path_along_best_axis_1e-16_ohm_m2": 63.9, "resistivity_times_mean_free_path_along_worst_axis_1e-16_ohm_m2": 132}, "ground_state": {"method": "r²SCAN", "program": "dft", "energy_above_hull_meV_per_atom": 25, "magnetic_order": "none"}, "notes_on_the_results": {"notes": ["The plasma frequency is 1.35 eV at 19° from the normal to the bc plane, 0.94 along b and 0.90 at 19° from c, with a root mean square of 1.09. On their own k-mesh, these sums have 0.19 states per eV and atom at the Fermi level.", "The resistivity times λ is 63.9 × 10⁻¹⁶ Ω m² at 17° from the normal to the bc plane, 90.0 along b and 132 at 17° from c, with a harmonic mean of 87.4.", "In this method it has few carriers, whose number rests on a slight overlap of the bands, so these figures are only rough."]}, "run_times": {"this_property": ["r²SCAN single point with band energies, 5 runs (11 atoms, 280 k-points): from 13 s (bands at 124 k-points) to 40 s (bands at 900 k-points) on 16 vCPUs (AMD EPYC), summing to 2.0 min.", "BoltzTraP2, band interpolation and Boltzmann transport, 3 runs (11 atoms): from 3 s (4 bands, 124 irreducible k-points) to 6 s (5 bands, 900 irreducible k-points) on 4 vCPUs (AMD EPYC), summing to 12 s.", "Together these used 34 vCPU-minutes."]}}